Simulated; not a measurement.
{"film": "CuAl2", "face": "θ-CuAl₂(101)", "precursor": "[CuCl]3", "co_reactants": ["Al(CH3)2Cl", "H2"], "about": "A calculated cycle of thermal atomic layer deposition (ALD), in growth on one face of the film itself, so it says nothing of nucleation on another material. Its values are calculated, and use a measurement only where they say so. The precursor and the process may never have been tried, and volatility wasn't calculated. * marks an adsorbed species, (g) a gas and (s) a solid. Formulas show which atoms are joined, and no multiple bonds.", "caveat": "In rev-vdW-DF2's tests of this slab with Cl, CO and an adatom, a finer k-mesh than the energies' moved an energy of adsorption by up to 0.03 eV (2.5%), a wider cell (where the site was the same) by 0.01 eV (1.1%), and more held layers by 0.11 eV (10.4%), where the percentages are of those energies' mean size. By rev-vdW-DF2's static energies this ending would take up more Al even at the film's Al-poor limit, so a lone fragment here binds to a face that would probably be partly covered. The film is taken to be this form of the crystal, though it may grow in another, or be amorphous.", "series": ["Thermal ALD on θ-CuAl₂(101) with Al(CH3)2Cl and then H2, in which the metal's precursor changes", "Thermal ALD on θ-CuAl₂(101) from [CuCl]3, in which the co-reactant changes", "Thermal ALD from [CuCl]3 and Al(CH3)2Cl and then H2, in which the film or its face changes"], "conditions": "[CuCl]3 at 10 Pa for 2 s, then Al(CH3)2Cl at 100 Pa for 10 s, then H2 at 100 Pa for 10 s, each followed by 5 s in vacuum. Single CuCl units are in equilibrium with larger molecules, which are taken to land as such units with no barrier. Single Al(CH3)2Cl units are in equilibrium with larger molecules, which are taken to land as such units with no barrier.", "method": {"slab": "The slab was cut from the crystal at rev-vdW-DF2's lattice (a = 6.044, c = 4.870 Å), and is 6.3 Å thick, with its lowest 42% of atoms held and Al and Cu outermost. In rev-vdW-DF2 its surface energy is 20% above that of the lowest face that was tried, (001), at chemical potentials midway between those of the film's equilibria with its two neighbouring solids.", "dft": "Plane-wave PAW DFT in our DFT code. Each adsorbed fragment and each step was calculated alone on a slab about 11 to 14 Å wide. Learned potentials proposed poses and paths, and rev-vdW-DF2 gave the structures and the adsorbates' harmonic vibrations. r²SCAN+rVV10, optB88-vdW and RPBE are single points on those. optB88-vdW is close kin to rev-vdW-DF2, so their agreement shows little. RPBE has no dispersion, and can leave a molecule unbound on those structures, which acts as a false barrier to its landing, so its kinetics means little for bulky precursors.", "network": "The steps were listed by rule: the loss of each ligand, the scissions of small fragments, chosen transfers of H and of ligands, and the ways to volatile products. A step outside that list may be faster. A metal complex or silane that any of our cycles doses is taken only in the pose in which it lands, even where a step makes it on the face. Some have a form that is lower by 0.2 to about 2 eV, so such a step can be far too slow. No step here joins C* to C2*, which can matter. The co-reactant by itself runs on all this cycle's steps, which depend on the precursor's ligands, so its own deposit, and whether growth counts as self-limited, can differ greatly between cycles on one face.", "rates": "Harmonic transition-state theory, on the adsorbates' own modes less a saddle's lowest, with those under 50 cm⁻¹ raised to that, and ideal gases with their full entropy. There's no tunnelling, and equivalent paths count once. Diffusion and a molecule's landing in its adsorbed state are assumed to have no barrier. An atom joins or leaves a solid, with no barrier, as a bare adatom. On a flat face a lone one usually lies well above the solid, so the last ligand may leave more easily at a real step or island. A metal atom can also do so with one of the face's O, as at a kink, and in a further run with one halogen. Either can give etching, which may or may not be real. Where DFT's layers of a compound film's own elements, or of Al or Zn, gather into islands, atoms also pass straight between those and the solids, which can speed etching as well as growth, though a step's values are a lone adatom's. Other atoms first have to leave theirs.", "simulation": "Our own mean-field rate equations, with 15 sites a nm² and nothing fitted to measurements, ran from the clean face for up to 100 cycles. Residues can go on building up for thousands, so even a growth that isn't marked as still changing may later fall, or stop. By-products never return, one with a metal, Si or B but no C or H leaves no faster than its vapour pressure in that functional allows (where it isn't also a reactant, and the calculated solids and 100 Pa of O2 can make it up; RPBE's is often many powers of ten above the others', and can give false etching), and the face keeps its structure. In a cycle, residues stay on top and block the face, and a solid that their chemical potentials favour is only noted. The precursor was also run by itself, on the steps that all its cycles on this face share, and once more with its metal's carbides, nitrides, oxides and phosphides free to grow and one atomic layer of the film within reach. Any carbon of its own can also become graphite, with no barrier, in a third such run, and in no other. In those three its own O, and its N except on a nitride, are crowded as its other fragments are. No other solid has a surface of its own, so the model can miss the growth of an oxide that ends a real window. The cycles ended sooner only where they repeated exactly, or were very slow to integrate. Any others are marked as still changing if their deposit varied by over 5% plus 0.005 atoms a nm² in the last 30, unless they swing. A swing's mean can depend on the time steps. The metal and each calculated compound of the film's two elements can grow, with no barrier to nucleation or to mixing, though a bare metal atom reaches a compound only through its pure solid, and one atomic layer of the earlier film can react in each cycle, or in the whole of a reactant's run by itself. Many windows rest on that depth. Bare foreign adatoms that are under 1e-20 a site name no solid, unless the face also holds islands of them, or bare carbon chains.", "crowding": "A fragment's binding weakens as in DFT's layers of it, or of one with the same two or more atoms other than H, and steeply beyond the densest, which a small cell can make too sharp for a large ligand. Any other, and NH3, is raised by the layer's spreading pressure times its van der Waals footprint, and if it's volatile by at most its binding. Any attraction in DFT's layers is left out, unless single atoms gather into islands. A gas with a calculated vapour pressure counts as volatile above 1e-4 Pa, a sharp switch that can itself start or stop the growth. Only this cycle's own layers lend their curves, so another cycle on this face may crowd the same fragment differently. A molecule that may lie on top of the layer takes almost no room, so one that evaporates slowly can pile up past a layer. A metal complex's saddle is raised as its reactants are, and any other by the mean of its two sides. There are no hydrogen bonds between unlike species, so NH3 and H2O are hindered too much. In 5678 of our rev-vdW-DF2 calculations of a fragment or a saddle in a layer of another, made after this rule was chosen, the mean rise was 0.52 eV, and 0.80 eV by this rule, whose mean error was 0.50 eV (77% of the rises' mean size). 40% of those layers were of O, CO, Cl or F, and 75% on pure metals. A full layer can jam, since a step's products need their whole size in it, which can give a false lack of growth. Growth can be very sensitive to those sizes: making one residue 7% smaller cut one cycle's a hundredfold, and giving fragments that differ only in H their own sizes, in place of one, moved some onsets by over 200 K, in several functionals alike. The model also assumes that H crowds only H, that bare metal atoms crowd only each other, that a co-reactant's own O, N, halogen, Si, B, Al or Zn species crowd only each other (but for O beside a halide or oxide precursor), and that all the rest crowd each other. In DFT's layers those groups do crowd each other. The assumption stands in for a real layer's defects and for reactions on top of it, so the groups' amounts can add up to more than a real face holds. One further run has a single group."}, "checks_against_measurements": ["This model missed our pass mark against published processes (70% of each outcome right, and temperatures within 50 K, better than guessing their median and 75% in order). So did an earlier version, whose cases guided its changes. It ran at its own doses, on flat faces, and is fitted to no case, but wasn't built blind to any. Growth counted, self-limited or not, at any temperature that the paper tried, unless one foreign solid stayed favoured. The figures are rev-vdW-DF2's. Its new cases are too few for a pass. Of 6 processes that grew the metal, it grew it in 3, but all of those are just old cases with one more dose. In 6 that grew an oxide or a nitride, it grew no metal, but nothing else either. For 7 precursors, its temperatures of decomposition were a mean 219 K from the published ones (42% of the absolute temperature; +162 K with its sign), or 120 K (23%; +40 K) if their carbon can become graphite, against 85 K for guessing their median. Many of the published ones are only upper bounds, and one is disputed. On the old cases, which are no test of the changes, it grew the metal in 19 of the 24 that did (RPBE in 4, and rev-vdW-DF2 in 2 if every adsorbate crowds every other), and wrongly in 3 of the 11 that didn't. It was off by 78 K (16%; +58 K) in 18 lowest reported temperatures of growth, against 47 K for guessing, and by 267 K (50%; +255 K) in 8 of decomposition, or 126 K (24%; +37 K) with graphite, against 86 K. Temperatures outside 50 to 650 °C count as those ends, and without graphite 9 of the 15 precursors didn't decompose below 650 °C. Most of the processes that grew the metal burn the ligands of Ru, Rh or Ir, and none confirms the model's growth from a chloride, or of a silicide or an aluminide.", "The model also missed our pass mark on published processes for Co, Cu, Ni, Pt, W and four nitrides, with no silicide or aluminide among them. They were listed beforehand, but the model was then changed after runs on closely related cycles, and a few weren't calculated. In rev-vdW-DF2 it grew the metal in 13 of 15 that did (7 if every adsorbate crowds every other, and 4 in RPBE), though two of those were only a Cu precursor's own decomposition. The count stayed at 13 until more of nitrogen's steps were added, which made it 14, but that came after these results had been seen, so the gain is no test. It grew the metal in just 2 of 12 more that had been set aside as poorer tests. It grew a conducting nitride in 2 of 10 that did, and only from 450 °C. Of 28 that gave an oxide, another nitride or nothing, it wrongly grew the conductor in 11 (4 with that crowding), and nothing in 14. With O₂ or O₃ as the only co-reactant, all 12 processes of Co, Cu, Ni and W really gave oxides, but it gave the metal in 7. It was off by a mean 122 K (23% of the absolute temperature; +89 K with its sign) in 11 lowest reported temperatures of growth, most of all on the nitrides, against 79 K for guessing their median. In 11 temperatures of decomposition, many only bounds and none on Cu or Ni, it was off by 264 K (51%; +264 K), or 135 K (26%; +84 K) with graphite, against 66 K. Those figures count as 650 °C the 2 that didn't grow below that, and the 7 that didn't decompose (1 with graphite).", "Against the tabulated enthalpies of 26 whole reactions of 12 precursors (halides, carbonyls and RuO₄), for each molecule of precursor, the mean absolute error was 1.57 eV (47% of the mean size) in rev-vdW-DF2, 1.59 (47%) in r²SCAN+rVV10, 1.94 (57%) in optB88-vdW and 1.76 (52%) in RPBE. Every one was too far uphill in every method, so the methods' spread doesn't show this error. VASP repeated three of them in all but RPBE, and was a further 0.05 to 0.36 eV uphill (2% to 13% of the error). In rev-vdW-DF2, 93 differences between them of over 0.3 eV (5.1 on average) were 15% off, and 95% had the right sign. So rev-vdW-DF2 missed our pass mark (0.5 eV and 15%). For 3 that burn two precursors' ligands, the mean absolute error was 5.53 eV (8.9% of the mean size) in rev-vdW-DF2, 4.46 (7.1%) in r²SCAN+rVV10, 5.67 (9.1%) in optB88-vdW and 4.88 (7.8%) in RPBE. So rev-vdW-DF2 missed our pass mark (the same).", "Against 15 barriers of small molecules on Ru, Rh, Ir and NiAl, derived from measurements (three are those of functionals that match molecular beams, one of them RPBE), the mean absolute error was 0.41 eV (46% of the mean size) in rev-vdW-DF2, 0.50 (55%) in r²SCAN+rVV10, 0.35 (39%) in optB88-vdW and 0.16 (18%) in RPBE. On average rev-vdW-DF2 put the 7 from the gas 0.56 eV (77%) too low, the 5 splittings on the surface 0.29 eV (31%) too low and the 3 recombinations 0.28 eV (22%) too high. In rev-vdW-DF2, 29 differences between them of over 0.2 eV (0.87 on average) were 58% off, and 86% had the right sign. So rev-vdW-DF2 missed our pass mark (0.2 eV and 25%, with differences under 50% off and 85% right in sign). RPBE met it. Trends between faces are barely tested. No measured case had a halogen, a precursor or a large ligand, or was on Mo or a silicide.", "Against 9 binding energies of H, O and small molecules on Ru, Rh and Ir, derived from measurements, the mean absolute error was 0.33 eV (29% of the mean size) in rev-vdW-DF2, 0.49 (43%) in r²SCAN+rVV10, 0.33 (29%) in optB88-vdW and 0.29 (25%) in RPBE. In rev-vdW-DF2, all of them were too strong. RPBE's error is mostly that of NH₃ and two alkanes, which it binds too weakly or not at all. In rev-vdW-DF2, 7 differences between them of over 0.2 eV (0.61 on average) were 25% off, and 100% had the right sign. So rev-vdW-DF2 missed our pass mark (0.2 eV and 25%, with differences under 50% off and 85% right in sign). Trends between faces are barely tested. No measured case had a halogen, a precursor or a large ligand, or was on Mo or a compound."], "this_network": {"fragments": 44, "steps": {"with a saddle": 68, "with an estimated top": 1, "dropped, since a fragment of theirs falls apart by itself": 1}, "layers": 11}, "how_steps_are_given": "Each functional's list is the reaction energy and the barrier (electronic, in eV), and log10 of the rate constant per second at 200, 300 and 400 °C. All are for the bare face, and count from reactants that lie apart, so crowding changes them. A rate is the constant times each reactant's coverage, and a landing's is for one site at its dose's pressure. The bonds and the prefactor are rev-vdW-DF2's, and the prefactor goes with the electronic barrier at 300 °C. The lists of fastest steps rank only scissions, chosen transfers and desorption, and not additions or most other reverse steps, which may be faster.", "cycle": {"simulation": "rev-vdW-DF2's at 150 °C", "outcome": "self-limited growth, off the film's composition", "its last cycle's balance for each Cu atom, to two figures, without traces but with side reactions, which an endless supply of gas can make huge": "42000 [Al(CH3)2Cl]2(g) + 5100 Al(CH3)2Cl(g) + 0.22 [CuCl]4(g) → Cu(s) + 45000 Al(CH3)3(g) + 45000 Al(CH3)Cl2(g) + 3.3 AlCl3(g) + 0.4 C2H4(g) + 0.37 H2(g) + 0.13 CH3(g) + 0.057 HCl(g)", "route": "One closed route along that cycle's net flows, for one unit of Cu. Others run beside it, so its net reaction needn't be the balance. On balance this route takes up no H2.", "net": {"reaction": "1/2 [Al(CH3)2Cl]2(g) + 1/4 [CuCl]4(g) → Cu(s) + Al(CH3)Cl2(g) + 1/2 C2H4(g) + 1/2 H2(g)", "electronic energy, and free energy at 200, 300 and 400 °C with each gas at 1 bar, in eV": {"rev-vdW-DF2": [0.01, -0.88, -1.04, -1.2], "r²SCAN+rVV10": [0.03, -0.86, -1.02, -1.18], "optB88-vdW": [0.05, -0.84, -1.0, -1.16], "RPBE": [0.08, -0.81, -0.97, -1.13]}, "agreement": "The functionals agree on the sign at 300 °C, where they differ by up to 0.07 eV, or 7% of its mean size.", "by_other_methods": {"about": "Enthalpy at 298 K, partly from measurement. The gases and the solid's free atoms are in each method, in Gaussians, with rev-vdW-DF2's vibrations. The atoms condense by their elements' measured enthalpies of sublimation (CRC Handbook, 2000), and a compound forms from its elements in rev-vdW-DF2. It has no spin–orbit coupling, whose lowering of a heavy atom would put deposition further downhill. No rate or simulation uses it. Against the tabulated enthalpies of 12 reductions of gaseous halides and oxides by H₂, the mean absolute error was 0.46 eV (20% of the mean size) in ωB97M-V, 0.55 (23%) in ωB97M(2) and 0.35 (15%) in CCSD(T). So ωB97M-V missed our pass mark (0.5 eV and 15%). On the 26 reactions by which the slabs' methods were checked, the mean absolute error was 0.72 eV (21% of the mean size) in ωB97M-V, 0.85 (25%) in ωB97M(2) and 0.32 (9.4%) in CCSD(T). On the 3 that burn ligands, the mean absolute error was 1.68 eV (2.7% of the mean size) in ωB97M-V, 1.68 (2.7%) in ωB97M(2) and 0.32 (2.1%) in CCSD(T) (on the 1 that gave a value). No scored case had Rh or Ir.", "enthalpy_at_25_°C_eV": {"CCSD(T)": 0.3, "ωB97M-V": 0.18, "ωB97M(2)": 0.35}}}, "doses": [{"dose": "[CuCl]3", "sum": "1/4 [CuCl]4(g) → Cu(s) + Cl*", "steps": [{"step": "[CuCl]4(g) → 4 CuCl*", "times": "1/4", "rev-vdW-DF2": [-6.09, 0.0, 3.5, 3.3, 3.1], "r²SCAN+rVV10": [-7.09, 0.0, 3.6, 3.4, 3.2], "optB88-vdW": [-5.96, 0.0, 3.5, 3.4, 3.1], "RPBE": [-4.37, 0.0, 3.3, 2.9, 2.6]}, {"step": "CuCl* → Cu* + Cl*, with no saddle by assumption", "note": "Many starts of CuCl* fell apart as they relaxed on the learned potential PET-MAD, so the simulation lets it split and rejoin with no saddle, beside any path that has one. DFT didn't test that.", "reaction_energy_eV": {"rev-vdW-DF2": -0.16, "r²SCAN+rVV10": -0.19, "optB88-vdW": -0.17, "RPBE": -0.19}}, {"step": "Cu* → Cu(s)", "reaction_energy_eV": {"rev-vdW-DF2": 0.0, "r²SCAN+rVV10": 0.02, "optB88-vdW": -0.02, "RPBE": 0.13}}]}, {"dose": "Al(CH3)2Cl", "sum": "1/2 [Al(CH3)2Cl]2(g) + Cl* → Al(CH3)Cl2(g) + 1/2 C2H4(g) + 1/2 H2(g)", "steps": [{"step": "[Al(CH3)2Cl]2(g) → 2 Al(CH3)2Cl*", "times": "1/2", "rev-vdW-DF2": [-1.21, 0.0, 4.4, 2.6, 1.0], "r²SCAN+rVV10": [-1.53, 0.0, 4.7, 3.8, 2.2], "optB88-vdW": [-1.27, 0.0, 4.5, 3.0, 1.4], "RPBE": [-0.01, 0.0, -2.3, -3.7, -4.7]}, {"step": "Al(CH3)2Cl* → Al(CH3)Cl* + CH3*", "rev-vdW-DF2": [0.03, 0.44, 7.8, 8.6, 9.2], "r²SCAN+rVV10": [-0.02, 0.47, 7.6, 8.4, 9.0], "optB88-vdW": [0.07, 0.45, 7.7, 8.5, 9.1], "RPBE": [0.03, 0.49, 7.3, 8.2, 8.8], "bonds_at_the_saddle": "Al–C 2.74 Å", "log10_prefactor": 12.5}, {"step": "Al(CH3)Cl* + Cl* → Al(CH3)Cl2*", "rev-vdW-DF2": [-0.05, 0.03, 12.4, 12.4, 12.5], "r²SCAN+rVV10": [-0.01, 0.06, 12.1, 12.2, 12.3], "optB88-vdW": [-0.08, 0.0, 12.9, 12.8, 12.8], "RPBE": [0.01, 0.02, 12.3, 12.4, 12.5], "bonds_at_the_saddle": "Al–Cl 3.17 Å", "log10_prefactor": 12.7}, {"step": "Al(CH3)Cl2* → Al(CH3)Cl2(g)", "rev-vdW-DF2": [1.41, 1.41, 2.6, 5.0, 6.7], "r²SCAN+rVV10": [1.63, 1.63, 0.2, 3.1, 5.1], "optB88-vdW": [1.44, 1.44, 2.3, 4.8, 6.5], "RPBE": [0.57, 0.57, 11.6, 12.4, 13.0], "log10_prefactor": 17.4}, {"step": "CH3* → CH2* + H*", "rev-vdW-DF2": [0.57, 1.35, -0.9, 1.4, 3.0], "r²SCAN+rVV10": [0.5, 1.33, -0.6, 1.6, 3.2], "optB88-vdW": [0.6, 1.42, -1.6, 0.8, 2.5], "RPBE": [0.72, 1.47, -2.1, 0.4, 2.2], "bonds_at_the_saddle": "C–H 1.92 Å", "log10_prefactor": 13.3}, {"step": "2 CH2* → C2H4*", "times": "1/2", "rev-vdW-DF2": [-0.33, 0.53, 6.7, 7.7, 8.5], "r²SCAN+rVV10": [-0.13, 0.47, 7.4, 8.3, 9.0], "optB88-vdW": [-0.36, 0.57, 6.3, 7.4, 8.2], "RPBE": [-0.41, 0.47, 7.4, 8.3, 9.0], "bonds_at_the_saddle": "C–C 2.29 Å", "log10_prefactor": 12.4}, {"step": "C2H4* → C2H4(g)", "times": "1/2", "rev-vdW-DF2": [0.51, 0.51, 11.4, 12.2, 12.8], "r²SCAN+rVV10": [0.61, 0.61, 10.3, 11.4, 12.1], "optB88-vdW": [0.55, 0.55, 10.9, 11.8, 12.5], "RPBE": [-0.09, 0.0, 13.0, 13.1, 13.1], "log10_prefactor": 16.7}, {"step": "2 H* → H2*", "times": "1/2", "rev-vdW-DF2": [0.45, 1.13, 1.8, 3.9, 5.4], "r²SCAN+rVV10": [0.78, 1.2, 1.1, 3.3, 4.8], "optB88-vdW": [0.41, 1.2, 1.1, 3.3, 4.9], "RPBE": [0.34, 1.17, 1.5, 3.6, 5.1], "bonds_at_the_saddle": "H–H 1.23 Å", "log10_prefactor": 13.9}, {"step": "H2* → H2(g)", "times": "1/2", "rev-vdW-DF2": [0.04, 0.04, 11.5, 11.4, 11.4], "r²SCAN+rVV10": [0.04, 0.04, 11.6, 11.5, 11.4], "optB88-vdW": [0.06, 0.06, 11.4, 11.3, 11.3], "RPBE": [-0.01, 0.0, 12.1, 11.9, 11.7], "log10_prefactor": 11.8}]}]}, "competing_reactions": {"fastest_steps_of_each_reactant_and_ligand": {"CuCl*": [{"step": "Al(CH3)2* + CuCl* → Al(CH3)2Cl* + Cu*", "note": "Its top is the highest of several saddles.", "rev-vdW-DF2": [-0.27, 0.0, 12.0, 11.9, 11.8], "r²SCAN+rVV10": [-0.28, 0.0, 11.7, 11.7, 11.6], "optB88-vdW": [-0.3, 0.0, 12.2, 12.0, 11.9], "RPBE": [-0.25, 0.03, 11.0, 11.1, 11.1], "bonds_at_the_saddle": "Cu–Cl 2.88 Å, Al–Cl 2.55 Å", "log10_prefactor": 11.9}, {"step": "CuCl* → Cu* + Cl*", "rev-vdW-DF2": [-0.16, 0.07, 11.7, 11.8, 11.9], "r²SCAN+rVV10": [-0.19, 0.06, 11.8, 11.9, 12.0], "optB88-vdW": [-0.17, 0.05, 11.8, 11.9, 12.0], "RPBE": [-0.19, 0.07, 11.7, 11.8, 11.9], "bonds_at_the_saddle": "Cu–Cl 2.84 Å", "log10_prefactor": 12.4}, {"step": "CuCl* + Al* → AlCl* + Cu*", "rev-vdW-DF2": [-0.14, 0.4, 8.3, 9.0, 9.6], "r²SCAN+rVV10": [-0.05, 0.62, 5.9, 7.1, 7.9], "optB88-vdW": [-0.18, 0.34, 8.9, 9.6, 10.0], "RPBE": [-0.36, 0.4, 8.3, 9.0, 9.5], "bonds_at_the_saddle": "Cu–Cl 3.17 Å, Cl–Al 3.15 Å", "log10_prefactor": 12.5}, {"step": "CuCl* → CuCl(g)", "rev-vdW-DF2": [3.48, 3.48, -20.5, -14.2, -9.8], "r²SCAN+rVV10": [4.01, 4.01, -26.1, -18.8, -13.7], "optB88-vdW": [3.44, 3.44, -20.1, -13.8, -9.5], "RPBE": [2.79, 2.79, -13.2, -8.1, -4.6], "log10_prefactor": 16.4}], "Al(CH3)2Cl*": [{"step": "Al(CH3)2Cl* → Al(CH3)2* + Cl*", "rev-vdW-DF2": [0.12, 0.12, 12.7, 12.8, 12.9], "r²SCAN+rVV10": [0.08, 0.08, 13.0, 13.1, 13.1], "optB88-vdW": [0.13, 0.13, 12.6, 12.8, 12.9], "RPBE": [0.06, 0.06, 12.7, 12.8, 12.9], "bonds_at_the_saddle": "Al–Cl 3.29 Å", "log10_prefactor": 13.8}, {"step": "Al(CH3)2Cl* → Al(CH3)Cl* + CH3*", "values": "as above"}, {"step": "Al(CH3)2Cl* + CuCl* → Al(CH3)2Cl2* + Cu*", "note": "Its top isn't a converged saddle, but is held where a learned potential's was.", "rev-vdW-DF2": [0.2, 0.45, 7.3, 8.1, 8.7], "r²SCAN+rVV10": [0.34, 0.55, 6.3, 7.3, 8.0], "optB88-vdW": [0.15, 0.4, 7.8, 8.6, 9.1], "RPBE": [0.09, 0.53, 6.4, 7.4, 8.2], "log10_prefactor": 12.1}, {"step": "Al(CH3)2Cl* → Al(CH3)2Cl(g)", "rev-vdW-DF2": [1.25, 1.25, 4.3, 6.5, 7.9], "r²SCAN+rVV10": [1.48, 1.48, 1.8, 4.4, 6.2], "optB88-vdW": [1.3, 1.3, 3.8, 6.0, 7.6], "RPBE": [0.47, 0.47, 12.6, 13.1, 13.1], "log10_prefactor": 17.4}], "H2*": [{"step": "H2* → H2(g)", "values": "as above"}, {"step": "H2* → 2 H*", "rev-vdW-DF2": [-0.45, 0.68, 3.5, 4.6, 5.3], "r²SCAN+rVV10": [-0.78, 0.42, 6.2, 6.8, 7.3], "optB88-vdW": [-0.41, 0.79, 2.3, 3.6, 4.5], "RPBE": [-0.34, 0.83, 2.0, 3.3, 4.3], "bonds_at_the_saddle": "H–H 1.23 Å", "log10_prefactor": 10.6}, {"step": "H2* + Cl* → HCl* + H*", "rev-vdW-DF2": [1.09, 1.25, -2.7, -0.6, 0.9], "r²SCAN+rVV10": [1.1, 1.29, -3.1, -1.0, 0.6], "optB88-vdW": [1.15, 1.34, -3.7, -1.4, 0.2], "RPBE": [1.08, 1.34, -3.6, -1.4, 0.2], "bonds_at_the_saddle": "H–H 1.15 Å, H–Cl 1.49 Å", "log10_prefactor": 10.4}], "CH3*": [{"step": "CH3* → CH2* + H*", "values": "as above"}, {"step": "CH3* → CH3(g)", "rev-vdW-DF2": [2.19, 2.19, -6.5, -2.7, 0.0], "r²SCAN+rVV10": [2.18, 2.18, -6.4, -2.6, 0.1], "optB88-vdW": [2.18, 2.18, -6.4, -2.6, 0.0], "RPBE": [1.79, 1.79, -2.3, 0.8, 2.9], "log10_prefactor": 16.6}]}, "the_precursor_alone": {"about": "One dose and purge of the precursor on the clean face at 400 °C, in rev-vdW-DF2's simulation.", "gases_given_off_less_taken_up_per_nm2": {"AlCl3(g)": 10, "[CuCl]3(g)": -8.3, "[CuCl]4(g)": -3.7, "CuCl(g)": -0.014, "Cl2(g)": 0.0088}, "left_on_each_nm2": {"Cl*": 9.9, "Cu*": 6.5}, "one_of_its_routes": "[CuCl]3(g) → 3 Cu(s) + 3 Cl*", "steps": [{"step": "[CuCl]3(g) → 3 CuCl*", "rev-vdW-DF2": [-4.88, 0.0, 2.9, 3.3, 3.4], "r²SCAN+rVV10": [-5.66, 0.0, 2.6, 3.0, 3.3], "optB88-vdW": [-4.79, 0.0, 2.8, 3.2, 3.4], "RPBE": [-3.52, 0.0, 3.4, 3.5, 3.5]}, {"step": "CuCl* → Cu* + Cl*, with no saddle by assumption", "times": "3", "values": "as above"}, {"step": "Cu* → Cu(s)", "times": "3", "values": "as above"}]}, "by_thermodynamics": {"about": "Each reactant's most favourable overall reaction by itself or with the film, whatever its rate, among the calculated solids and this network's gases, by rev-vdW-DF2's free energy at 300 °C.", "[CuCl]3": {"reaction": "16/3 CuAl2(s) + [CuCl]4(g) → 4/3 AlCl3(s) + 28/3 CuAl(s)", "electronic energy, and free energy at 200, 300 and 400 °C with each gas at 1 bar, in eV": {"rev-vdW-DF2": [-7.7, -6.22, -5.92, -5.62], "r²SCAN+rVV10": [-8.86, -7.38, -7.09, -6.79], "optB88-vdW": [-8.05, -6.57, -6.28, -5.98], "RPBE": [-5.15, -3.67, -3.38, -3.08]}, "agreement": "The functionals agree on the sign at 300 °C, where they differ by up to 3.71 eV, or 65% of its mean size."}, "Al(CH3)2Cl": {"reaction": "2 CuAl2(s) + Al(CH3)2Cl(g) → 2/3 Al4C3(s) + 1/3 AlCl3(s) + 2 CuAl(s) + 3 H2(g)", "electronic energy, and free energy at 200, 300 and 400 °C with each gas at 1 bar, in eV": {"rev-vdW-DF2": [-0.31, -1.3, -1.39, -1.5], "r²SCAN+rVV10": [-0.48, -1.47, -1.56, -1.67], "optB88-vdW": [-0.62, -1.61, -1.71, -1.81], "RPBE": [1.03, 0.04, -0.05, -0.16]}, "agreement": "The functionals agree on the sign at 300 °C, where they differ by up to 1.66 eV, or 141% of its mean size."}, "H2": "none"}, "decomposition_in_the_gas": {"method": "Single points in Gaussian bases in our DFT code, on PBE0-D3(BJ) structures, for the single steps that a search with the learned potential OrbMol-v2 found likeliest. Saddles have transition-state theory's rates, and bonds that break without one a ceiling, from rejoining at every collision. The rates are for 10 Pa of the vapour in 100 Pa of N2, and are forward ones alone, so less is lost where the products rejoin. Surfaces, chains and routes of several steps aren't counted, and can be far faster. Against 5 measured rates of silanes' and aluminium alkyls' eliminations at high pressure, the rates were off by a mean factor of 18.1 in ωB97M-V, 19.8 in PBE0-D3(BJ) and 86.0 in r²SCAN-D4. As free-energy barriers, in ωB97M-V, 8 differences between them of over 0.2 eV (0.68 on average) were 29% off, and 100% had the right sign. So ωB97M-V missed our pass mark (tenfold, with differences under 50% off and 85% right in sign). No transition metal's rate was checked, nor the slowing at low pressure. These rates aren't in the simulation.", "[CuCl]3": {"fastest_at_400_°C": "CuCl → Cu + Cl", "doubts": ["These are the rates of the route through single CuCl alone, and neither the vapour's rate nor a ceiling on it: at 300 °C it's mostly oligomers, which may decompose far faster by themselves."], "log10 of the calculated channels' forward rate per second at 200, 300 and 400 °C": {"ωB97M-V": [-45.8, -35.2, -27.9], "PBE0-D3(BJ)": [-34.2, -27.0], "r²SCAN-D4": [-48.6, -37.5, -29.8], "ωB97M(2)": [-47.5, -36.6, -29.0]}, "notes_on_the_results": {"doubts": ["The splitting of Cu2Cl2 or Cu3Cl3 or Cu4Cl4 isn't counted as decomposition. In ωB97M-V, under 0.1% of the formula units in 10 Pa are single CuCl at 100 °C, and under 0.1% at 400 °C. The total lacks their reactions with each other, and the oligomers' own channels."]}}, "Al(CH3)2Cl": {"fastest_at_400_°C": "Al(CH3)2Cl → Al(CH3)Cl + CH3", "doubts": ["Some of these results are doubtful; see the notes after them."], "log10 of a ceiling on the calculated channels' forward rate per second at 200, 300 and 400 °C": {"ωB97M-V": [-21.8, -14.8, -9.9], "PBE0-D3(BJ)": [-19.4, -12.7, -8.2], "r²SCAN-D4": [-18.0, -11.5, -7.2], "ωB97M(2)": [-21.3, -14.4, -9.6], "CCSD(T)": [-20.6, -13.8, -9.1]}, "notes_on_the_results": {"doubts": ["The splitting of Al2(CH3)4Cl2 isn't counted as decomposition. In ωB97M-V, 0.942% of the formula units in 10 Pa are single Al(CH3)2Cl at 100 °C, and 100% at 400 °C. The total lacks their reactions with each other, and the oligomers' own channels."]}}, "H2": {"fastest_at_400_°C": "H2 → 2 H", "log10 of a ceiling on the calculated channels' forward rate per second at 200, 300 and 400 °C": {"ωB97M-V": [-39.8, -31.6, -25.8], "PBE0-D3(BJ)": [-38.0, -30.1, -24.5], "r²SCAN-D4": [-39.4, -31.3, -25.6], "ωB97M(2)": [-39.8, -31.6, -25.8], "CCSD(T)": [-40.2, -31.9, -26.1]}}}}, "simulated_growth": {"about": "Simulated every 25 °C. Growth is the metal's atoms a nm² in the last cycle, and counts from 0.15. It's unlimited, as in chemical vapour deposition, if it's over 30 or if a dose of the precursor by itself still deposits over a quarter as much after 200 to 1,900 s of it, on the shared steps, which lack any traps or routes that this cycle's add. That deposit may then still be changing, by tenfold or more. What one reactant deposits otherwise is named at about that share, and etching is a net loss of the metal. Such rates assume an endless supply of gas. Self-limited growth needn't be saturated, since the cycle may clear the residues that stop a reactant by itself. A window is where growth is self-limited, the metal's share of the deposit is within 9 at.% of the film's, the precursor doesn't go on depositing with its residues, and no foreign solid is named. One is named only if it's favoured at the end of every dose (in unlimited growth, of the precursor's), among the elements and the incomplete set of compounds, nearly all binary, that were calculated. The face also has to hold over one atom a nm² of each of its foreign elements, even if only in whole ligands, so a solid may be favoured within a window too. Of several, the one that gains most for each of its atoms is named, though another may be more stable. Where the cycles swing, and no solid passes that test in all of them, one that passes it in over half of them is named. All four functionals put every checked deposition from a halide, a carbonyl or RuO4 too far uphill, by about half of its enthalpy's mean size, so a lack of growth, or etching, may be false even where they agree.", "doubt": "For this halide the functionals may err downhill. rev-vdW-DF2's enthalpy of 1/4 [CuCl]4(g) → Cu(s) + 1/2 Cl2(g) at 25 °C is 0.72 eV, 28% under ωB97M-V's 1.00 (which uses the metal's measured sublimation), and optB88-vdW's is near it. So their growth, above all by the precursor alone, may be false or begin too cold. Any metal from the precursor by itself grows at this compound face's rates, though it would soon cover the face, so such growth may be false. In rev-vdW-DF2 CuCl's dose is over 10,000 times its vapour pressure at 50 °C, so it would probably just condense there. The model doesn't let it, so any growth there may be false. Growth counts as self-limited at 400 to 650 °C in RPBE, though it's unlimited at a lower temperature. Only thresholds tell the two apart, so it may still rise in step with the dose. At 250 °C in r²SCAN+rVV10 the cycles don't settle, but swing, and their mean is given. Such swings need the model's uniform layer, and may not be real. In rev-vdW-DF2 at 225 to 400 °C a dose converts or removes nearly all of the main solid in the one layer within reach, so with a deeper reach it might go on. Near or below the simulated amounts of Cu* and Cl*, DFT's layers rebuild the face or react, so their saturation is unsure, and a real face may go on reacting.", "rev-vdW-DF2": {"outcomes": {"50 to 125 °C": "self-limited growth, off the film's composition, with solid C favoured", "150 to 200 °C": "self-limited growth, off the film's composition", "225 to 250 °C": "self-limited growth, off the film's composition; a dose converts or removes nearly all of the main solid within reach, so the amounts may depend on that assumed depth", "275 to 650 °C": "unlimited growth, off the film's composition; a dose converts or removes nearly all of the main solid within reach, so the amounts may depend on that assumed depth"}, "°C": [100, 150, 200, 250, 300, 350, 400], "Cu in a cycle": [4.6, 2.2, 9.2, 25, 43, 62, 60], "Al in a cycle": [0, 0, 0.78, 11, 43, 73, 65], "Cu from the precursor alone": [0, 0, 0, 0, 0, 0, 0.018]}, "r²SCAN+rVV10": {"outcomes": {"50 to 125 °C": "self-limited growth, off the film's composition, with solid C favoured", "150 °C": "self-limited growth, off the film's composition", "175 to 200 °C": "self-limited growth, off the film's composition; a dose converts or removes nearly all of the main solid within reach, so the amounts may depend on that assumed depth", "225 to 250 °C": "unlimited growth, off the film's composition; a dose converts or removes nearly all of the main solid within reach, so the amounts may depend on that assumed depth; the co-reactant by itself, from the clean face, goes on depositing its own metal", "275 °C": "unlimited growth; a dose converts or removes nearly all of the main solid within reach, so the amounts may depend on that assumed depth; the co-reactant by itself, from the clean face, goes on depositing its own metal", "300 to 650 °C": "unlimited growth, off the film's composition; a dose converts or removes nearly all of the main solid within reach, so the amounts may depend on that assumed depth; the co-reactant by itself, from the clean face, goes on depositing its own metal"}, "°C": [100, 150, 200, 250, 300, 350, 400], "Cu in a cycle": [4.6, 6.0, 21, 59, 85, 91, 93], "Al in a cycle": [0, 0.036, 9.3, 62, 390, 1800, 6700], "Cu from the precursor alone": [0, 0, 0, 0, 0, 0, 0], "atoms from Al(CH3)2Cl alone, in one dose after a long exposure of the clean face": [0, 0.14, 3.9, 55, 390, 1800, 6700], "where_the_layer_swings_from_cycle_to_cycle_so_that_the_last_ones'_mean_is_given": "250 °C"}, "optB88-vdW": {"outcomes": {"50 to 125 °C": "self-limited growth, off the film's composition, with solid C favoured", "150 to 225 °C": "self-limited growth, off the film's composition", "250 to 650 °C": "self-limited growth, off the film's composition; a dose converts or removes nearly all of the main solid within reach, so the amounts may depend on that assumed depth"}, "°C": [100, 150, 200, 250, 300, 350, 400], "Cu in a cycle": [5.3, 2.8, 4.3, 13, 22, 23, 23], "Al in a cycle": [0, 0, 0, 2.4, 9.4, 9.9, 10], "Cu from the precursor alone": [0, 0, 0, 0, 0, 0, 0.0052]}, "RPBE": {"outcomes": {"50 to 275 °C": "self-limited growth, off the film's composition", "300 to 325 °C": "self-limited growth, off the film's composition; a dose converts or removes nearly all of the main solid within reach, so the amounts may depend on that assumed depth", "350 °C": "self-limited growth, off the film's composition, with solid C favoured; a dose converts or removes nearly all of the main solid within reach, so the amounts may depend on that assumed depth", "375 °C": "unlimited growth, off the film's composition, with solid C favoured; a dose converts or removes nearly all of the main solid within reach, so the amounts may depend on that assumed depth", "400 to 425 °C": "self-limited growth, off the film's composition, with solid C favoured; a dose converts or removes nearly all of the main solid within reach, so the amounts may depend on that assumed depth", "450 to 650 °C": "self-limited growth, off the film's composition; a dose converts or removes nearly all of the main solid within reach, so the amounts may depend on that assumed depth"}, "°C": [100, 150, 200, 250, 300, 350, 400], "Cu in a cycle": [4.6, 4.2, 4.2, 5.3, 15, 27, 29], "Al in a cycle": [0, 0, 0, 0.026, 4.7, 23, 27], "Cu from the precursor alone": [0, 0, 0, 0, 0, 0, 0]}, "rev-vdW-DF2, if every adsorbate crowds every other": {"50 °C": "no growth of CuAl2, with solid AlCl3 favoured", "75 to 425 °C": "no growth of CuAl2", "450 to 475 °C": "unlimited growth, off the film's composition", "500 °C": "self-limited growth, off the film's composition", "525 to 625 °C": "self-limited growth, off the film's composition; a dose converts or removes nearly all of the main solid within reach, so the amounts may depend on that assumed depth", "650 °C": "unlimited growth, off the film's composition; a dose converts or removes nearly all of the main solid within reach, so the amounts may depend on that assumed depth"}, "rev-vdW-DF2, if a metal atom can join or leave the film with one halogen, as at a kink": {"50 to 125 °C": "self-limited growth, off the film's composition, with solid C favoured", "150 to 200 °C": "self-limited growth, off the film's composition", "225 to 250 °C": "self-limited growth, off the film's composition; a dose converts or removes nearly all of the main solid within reach, so the amounts may depend on that assumed depth", "275 to 650 °C": "unlimited growth, off the film's composition; a dose converts or removes nearly all of the main solid within reach, so the amounts may depend on that assumed depth"}}, "one_simulated_cycle": {"about": "Cycle 18 of rev-vdW-DF2's simulation at 150 °C, on each nm². Only the largest amounts are given.", "doses": [{"dose": "[CuCl]3", "gases_given_off_less_taken_up": {"[CuCl]4(g)": -0.48, "HCl(g)": 0.12, "[CuCl]3(g)": -0.094, "CH3(g)": 0.024, "H2(g)": 0.015}, "left_after_its_purge": {"Cl*": 9.9, "Cu*": 6.5, "H*": 0.077}, "change_in_solids": {"Cu(s)": 2.2}}, {"dose": "Al(CH3)2Cl", "gases_given_off_less_taken_up": {"Al(CH3)3(g)": 99000, "Al(CH3)Cl2(g)": 99000, "[Al(CH3)2Cl]2(g)": -93000, "Al(CH3)2Cl(g)": -11000, "AlCl3(g)": 7.2, "C2H4(g)": 0.8, "H2(g)": 0.62}, "left_after_its_purge": {"Cl*": 7.8, "Cu*": 6.5, "H*": 0.42, "CH3*": 0.28}, "change_in_solids": {}}, {"dose": "H2", "gases_given_off_less_taken_up": {"H2(g)": 0.19, "C2H4(g)": 0.095, "CH3(g)": 0.072, "Al(CH3)2Cl(g)": 0.025, "Al(CH3)Cl2(g)": 0.013}, "left_after_its_purge": {"Cl*": 7.8, "Cu*": 6.5, "H*": 0.23}, "change_in_solids": {}}]}, "simulated_window_up_to_400_°C": {"rev-vdW-DF2": "none", "r²SCAN+rVV10": "none", "optB88-vdW": "none", "RPBE": "none", "agreement": "No functional has one.", "rev-vdW-DF2, if every adsorbate crowds every other": "none", "rev-vdW-DF2, if a metal atom can join or leave the film with one halogen, as at a kink": "none", "self-limited growth, without the window's other conditions": {"rev-vdW-DF2": "50 to 250 °C", "r²SCAN+rVV10": "50 to 200 °C", "optB88-vdW": "50 to 400 °C", "RPBE": "50 to 350 and 400 °C"}}}